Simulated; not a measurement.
{"formula": "LiClO4", "space_group": "Pnma", "property": "relaxed structure and ground state", "method": {"name": "rVV10", "program": "VASP 6.6.1", "in_general": "The crystal is relaxed with density functional theory in VASP, a plane-wave PAW code, using rVV10, a nonlocal van der Waals functional, with spin. DFT starts from a learned potential's guess (PET-MAD or PET-OMat) where that lies near the starting structure, and from the starting structure too where the guess goes far. A few collinear magnetic orders are tried wherever a moment survives, and the relaxation keeps the starting symmetry unless such an order lowers it. All this is at 0 K, for perfectly ordered crystals, without zero-point energy, spin–orbit coupling or a Hubbard U. VASP gives the energies, forces and stresses, and our own optimiser moves the atoms and the cell, with the stress corrected for the finite cutoff."}, "values": {"volume_Å3_per_atom": 11.79, "density_g_per_cm3": 2.5, "formation_energy_eV_per_atom": -0.618, "band_gap_eV": 5.47, "least_direct_gap_eV": 5.53, "magnetic_order": "none"}, "structure": {"cell": {"a": 8.691, "b": 6.748, "c": 4.823}, "sites": [["Li", "4a", 0, 0, 0], ["Cl", "4c", 0.1827, 0.25, 0.4685], ["O", "4c", 0.1325, 0.25, 0.7604], ["O", "4c", 0.3537, 0.25, 0.4531], ["O", "8d", 0.1269, 0.0702, 0.3319]], "relaxed_in": "rVV10", "starting_structure": "a measured one from the Crystallography Open Database", "before_relaxation": {"space_group": "Pnma", "cell": {"a": 8.657, "b": 6.913, "c": 4.832}, "sites": [["Li", "4a", 0, 0, 0], ["Cl", "4c", 0.1826, 0.25, 0.4581], ["O", "4c", 0.129, 0.25, 0.7395], ["O", "4c", 0.3499, 0.25, 0.4533], ["O", "8d", 0.1291, 0.0793, 0.3211]]}}, "measured": ["Measured at an unlisted temperature: a = 8.657 Å, b = 6.913 Å and c = 4.832 Å (Wickleder, Zeitschrift für anorganische und allgemeine Chemie 629, 1466, 2003; COD 1536552). The relaxed volume is 2.2% smaller. In the measured cell, the relaxed fractional coordinates put every atom within 0.11 Å of its measured place. One Cl atom's 4 nearest O in the measured crystal lie at a mean of 1.44 Å, and in the relaxed one the same atoms lie at a mean of 1.47 Å. Either the calculation or the measurement may be at fault, since published coordinates are often much less sure than the cell."], "notes_on_the_results": {"notes": ["Relaxed LiClO₄: space group Pnma, 24 atoms in the primitive cell, 11.79 Å³ per atom, 2.50 g/cm³", "Neighbours: Li has 6 O (2 at 2.00, 2 at 2.12 and 2 at 2.35 Å) [LiO₆ octahedron, uneven bonds, angles 77 to 103°]. Cl has 4 O (2 at 1.46, 1 at 1.47 and 1 at 1.49 Å). O1 has 1 Cl at 1.47 Å and 2 Li at 2.35 Å. O2 has 1 Cl at 1.49 Å and 2 Li at 2.12 Å. O3 has 1 Cl at 1.46 Å and 1 Li at 2.00 Å. The shortest Li–Li distance is 3.37 Å.", "Formation energy: −0.618 eV per atom, from bcc Li (space group Im-3m), Cl₂ molecules and O₂ molecules.", "Magnetism: no moments survive from a start with parallel spins.", "Band gap (rVV10): 5.47 eV, indirect, from the zone-boundary point k = (0, 0.5, 0) to Γ. The least direct gap is 5.53 eV, at Γ. Here k is in the reciprocal axes of the conventional cell."]}, "run_times": {"this_calculation": ["The learned potential PET-MAD, first guess at the structure, which DFT may not use (24 atoms): 15 s on 4 vCPUs (AMD EPYC).", "VASP, rVV10 single point, 2 runs (24 atoms): 54 s (24 k-points, spin-polarised, light settings) and 83 s (72 k-points) on 32 vCPUs (Intel Xeon).", "The learned potential PET-OMat, finite-difference Hessian to precondition DFT's relaxation (24 atoms): 18 s on 4 vCPUs (AMD EPYC).", "VASP, rVV10 relaxation (24 atoms, 24 k-points, 4 steps): 3.6 min on 32 vCPUs (AMD EPYC).", "VASP, rVV10 single point with band energies (24 atoms, 36 k-points, bands at 85 k-points): 2.4 min on 32 vCPUs (AMD EPYC).", "Together these used 4.4 vCPU-hours."]}}